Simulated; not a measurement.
{"material": "Au(001) on LaScO₃(100) (orthorhombic perovskite structure)", "family": "metal films on oxides and halides", "design": {"metal": "Au(001)", "substrate": "LaScO3(100)"}, "interface": "Au(001) on LaScO₃(100) (orthorhombic perovskite structure)", "metal_structure": "fcc", "model": "A clean film on a clean face, at 0 K. It is strained to a common cell with at least six of its atoms to a layer, and never to a smaller one or a multiple of that, even where the two lattices match, so it usually meets the face at many different sites. The work of adhesion is the work to part them, or twice the metal's surface energy if that is less. The contact angle follows from it by the Young–Dupré equation.", "method": "r²SCAN+rVV10 with PAW at 450 eV, in the DFT code. The learned potential PET-MAD searched for the face's reconstruction and the film's placing, and DFT relaxed the lowest that it found, with the ceramic's lower half held and the film's outer layers rigid. There is no dipole correction. Each material's crystal and surface energy, and an insulator's band edges, were calculated once beforehand, and aren't among this design's timed runs.", "check_against_measurements": {"summary": "The work of adhesion was compared with published wetting, mostly read at second hand (Harding 1970, Ogino 1973, Li 1992, Gladkikh 2015, and others). Nearly all is of liquid drops, whose works were divided by 0.78, the median ratio of the liquids' measured tensions to the calculated surface energies. On 46 pairs, changes were 0.73 J/m² off, against 0.84 for predicting none, but changes of substrate alone were no better than predicting none, and Fe, Co and Ni on silica came out about 1 J/m² too low. So the least change is supported only for a change of metal. A single contact angle, fitted to all pairs, does better, at 0.60. Pairs that reacted in the laboratory were left out, though some are allowed here, such as Ti on MgO. The angle was not scored, and the height and the barrier are unchecked. Three pairs that were found later, on Y₂O₃ and BaTiO₃, were missed by 0.4 to 0.6 J/m², and leave those figures nearly as they are. Only 16 of the listed crystals were compared, so the rest are unchecked, as are films of Sb, Bi and compounds.", "properties": {"work of adhesion": {"bar": "missed, with an error in a change of 0.73 J/m² where at most 0.45 was allowed, and 73% of signs right where 80% were needed", "least_change_taken_as_resolved": "0.8 J/m²"}}, "failed": {"a work of adhesion's change between two substrates": "an error in a change of 0.68 J/m², against a bar of 0.45 and 0.60 for predicting no change"}}, "work_of_adhesion_J_per_m2": 0.96, "work_to_part_J_per_m2": 0.96, "work_to_part_before_sides_relax_J_per_m2": 1.08, "work_to_part_by_PET_MAD_J_per_m2": 0.58, "given_back_as_sides_relax_J_per_m2": {"film": 0.04, "ceramic": 0.09}, "contact_angle_degrees": 108, "metal_surface_energy_J_per_m2": 1.39, "ceramic_surface_energy_mean_of_both_faces_J_per_m2": 1.45, "first_layer_above_highest_ceramic_atom_angstrom": 2.07, "first_layer_to_nearest_ceramic_atom": {"Au–O": {"least_angstrom": 2.22, "mean_angstrom": 2.81, "film_atoms": 16, "film_atoms_near_the_least": 5, "near_means_within_angstrom": 0.35}, "Au–La": {"least_angstrom": 3.1, "mean_angstrom": 3.61, "film_atoms": 16, "film_atoms_near_the_least": 7, "near_means_within_angstrom": 0.35}, "Au–Sc": {"least_angstrom": 3.14, "mean_angstrom": 3.59, "film_atoms": 16, "film_atoms_near_the_least": 10, "near_means_within_angstrom": 0.35}}, "in_the_top_angstrom_of_a_cell_of_the_bare_face": "4 O, 1 La and 2 Sc", "area_angstrom2": 137.2, "film_principal_strains": [0.0361, -0.0157], "angle_as_laid_between_film_shortest_in_plane_bond_and_face_shortest_repeat_degrees": 43.5, "k_mesh": [3, 2, 1], "electron_barrier_with_HSE06_edges_eV": 2.97, "ceramic_HSE06_gap_on_its_mesh_eV": 5.86, "barrier_range_over_the_middle_atoms_eV": 0.21, "barrier_definition": "The bulk's HSE06 conduction edge, lined up on the electrostatic potential at the slab's middle atoms, less the slab's r²SCAN+rVV10 Fermi level. The range is the span of those atoms' line-ups. That span is between single sites of a thin, relaxed slab, and isn't the mean's error. In 173 test designs the innermost atoms alone moved the mean by at most about 0.25 eV.", "bulk_HSE06_and_r2SCAN_edges_seconds_on_16_CPUs": 309, "crystals": ["LaScO₃ is indexed in Pnma, with a = 5.776 Å, b = 8.071 Å, c = 5.665 Å, as DFT relaxed it. It started from the Crystallography Open Database's entry 1532823, which PET-MAD relaxed first."], "structure_relaxed_by_PET_MAD": {"cell_angstrom": [[-8.071, 0.0, 0.0], [0.0, -16.994, 0.0], [0.0, 0.0, 29.822]], "elements": ["O", "O", "O", "O", "O", "O", "La", "La", "La", "O", "O", "O", "Sc", "Sc", "Sc", "Sc", "Sc", "Sc", "O", "O", "O", "La", "La", "La", "O", "O", "O", "O", "O", "O", "O", "O", "O", "O", "O", "O", "La", "La", "La", "O", "O", "O", "Sc", "Sc", "Sc", "Sc", "Sc", "Sc", "O", "O", "O", "La", "La", "La", "O", "O", "O", "O", "O", "O", "O", "O", "O", "O", "O", "O", "La", "La", "La", "O", "O", "O", "Sc", "Sc", "Sc", "Sc", "Sc", "Sc", "O", "O", "O", "La", "La", "La", "O", "O", "O", "O", "O", "O", "O", "O", "O", "O", "O", "O", "La", "La", "La", "O", "O", "O", "Sc", "Sc", "Sc", "Sc", "Sc", "Sc", "O", "O", "O", "La", "La", "La", "O", "O", "O", "O", "O", "O", "Au", "Au", "Au", "Au", "Au", "Au", "Au", "Au", "Au", "Au", "Au", "Au", "Au", "Au", "Au", "Au", "Au", "Au", "Au", "Au", "Au", "Au", "Au", "Au", "Au", "Au", "Au", "Au", "Au", "Au", "Au", "Au", "Au", "Au", "Au", "Au", "Au", "Au", "Au", "Au", "Au", "Au", "Au", "Au", "Au", "Au", "Au", "Au", "Au", "Au", "Au", "Au", "Au", "Au", "Au", "Au", "Au", "Au", "Au", "Au", "Au", "Au", "Au", "Au"], "positions_angstrom": [[-4.155, -10.438, 5.501], [-4.155, -4.773, 5.501], [-4.155, -16.102, 5.501], [-7.952, -10.438, 5.5], [-7.952, -4.773, 5.5], [-7.952, -16.102, 5.5], [-2.018, -5.555, 6.211], [-2.018, -16.884, 6.211], [-2.018, -11.22, 6.211], [-6.054, -7.992, 6.114], [-6.054, -2.327, 6.114], [-6.054, -13.656, 6.114], [-7.97, -8.661, 6.434], [-7.97, -2.997, 6.434], [-7.97, -14.326, 6.434], [-4.138, -8.661, 6.433], [-4.138, -2.997, 6.433], [-4.138, -14.326, 6.433], [-2.018, -8.872, 6.499], [-2.018, -3.208, 6.499], [-2.018, -14.537, 6.499], [-6.055, -11.359, 6.536], [-6.055, -5.694, 6.536], [-6.055, -0.03, 6.536], [-3.653, -6.863, 7.526], [-3.653, -1.199, 7.526], [-3.653, -12.528, 7.526], [-0.382, -6.863, 7.526], [-0.382, -1.199, 7.526], [-0.382, -12.528, 7.526], [-4.447, -9.61, 8.154], [-4.447, -3.946, 8.154], [-4.447, -15.275, 8.154], [-7.659, -9.612, 8.153], [-7.659, -3.947, 8.153], [-7.659, -15.276, 8.153], [-2.019, -8.396, 8.971], [-2.019, -2.731, 8.971], [-2.019, -14.06, 8.971], [-6.054, -6.23, 9.076], [-6.054, -0.566, 9.076], [-6.054, -11.895, 9.076], [-8.049, -11.358, 9.234], [-8.049, -5.694, 9.234], [-8.049, -0.029, 9.234], [-4.059, -11.358, 9.233], [-4.059, -5.694, 9.233], [-4.059, -0.029, 9.233], [-2.018, -10.8, 9.326], [-2.018, -5.135, 9.326], [-2.018, -16.464, 9.326], [-6.054, -8.556, 9.602], [-6.054, -2.891, 9.602], [-6.054, -14.22, 9.602], [-3.618, -7.339, 10.446], [-3.618, -1.675, 10.446], [-3.618, -13.004, 10.446], [-0.418, -7.339, 10.446], [-0.418, -1.675, 10.446], [-0.418, -13.004, 10.446], [-4.435, -10.175, 10.983], [-4.437, -4.517, 10.981], [-4.428, -15.852, 10.986], [-7.662, -10.175, 10.982], [-7.678, -4.518, 10.982], [-7.664, -15.847, 10.982], [-2.018, -5.72, 11.835], [-2.028, -0.053, 11.855], [-2.01, -11.381, 11.851], [-6.049, -7.956, 12.017], [-6.06, -2.305, 12.008], [-6.047, -13.637, 12.003], [-0.009, -8.516, 12.191], [-0.023, -2.85, 12.185], [-0.004, -14.182, 12.182], [-4.02, -8.516, 12.188], [-4.032, -2.85, 12.186], [-4.017, -14.184, 12.191], [-2.014, -9.049, 12.371], [-2.028, -3.394, 12.367], [-2.011, -14.725, 12.369], [-6.043, -11.258, 12.441], [-6.062, -5.579, 12.435], [-6.054, -16.91, 12.451], [-3.625, -6.768, 13.292], [-3.645, -1.116, 13.298], [-3.639, -12.431, 13.265], [-0.407, -6.76, 13.284], [-0.408, -1.115, 13.289], [-0.369, -12.42, 13.248], [-4.414, -9.646, 13.931], [-4.45, -3.994, 13.921], [-4.456, -15.347, 13.91], [-7.645, -9.653, 13.914], [-7.676, -4.0, 13.908], [-7.661, -15.346, 13.921], [-2.031, -8.532, 14.863], [-2.059, -2.848, 14.857], [-1.958, -14.205, 14.86], [-6.063, -6.117, 14.824], [-6.073, -0.481, 14.846], [-6.016, -11.793, 14.835], [-0.043, -11.461, 14.999], [-0.083, -5.757, 15.003], [-0.085, -0.126, 15.012], [-3.926, -11.456, 15.006], [-3.973, -5.769, 14.998], [-3.986, -0.119, 15.032], [-1.987, -10.831, 15.123], [-2.033, -5.149, 15.215], [-2.03, -16.527, 15.155], [-6.053, -8.428, 15.289], [-6.085, -2.789, 15.323], [-6.021, -14.103, 15.328], [-3.89, -7.55, 15.98], [-3.894, -1.921, 15.98], [-3.766, -13.235, 15.963], [-0.191, -7.554, 15.944], [-0.198, -1.935, 15.963], [-0.113, -13.25, 15.892], [-10.619, -17.53, 18.184], [-8.577, -15.509, 18.118], [-10.644, -21.842, 18.127], [-8.601, -19.778, 18.078], [-6.555, -17.527, 18.18], [-12.683, -15.527, 18.086], [-10.631, -26.221, 18.227], [-8.632, -23.991, 18.086], [-6.569, -21.849, 18.01], [-12.649, -19.762, 18.167], [-10.681, -30.362, 18.114], [-8.619, -28.218, 18.184], [-6.6, -26.239, 18.238], [-12.69, -23.986, 18.102], [-6.615, -30.334, 18.312], [-12.688, -28.199, 18.152], [-12.628, -17.647, 20.216], [-10.645, -15.496, 20.175], [-12.64, -21.871, 20.161], [-10.576, -19.748, 20.174], [-8.604, -17.638, 20.187], [-6.604, -15.492, 20.239], [-12.635, -26.058, 20.234], [-10.591, -23.959, 20.157], [-8.575, -21.861, 20.11], [-6.586, -19.742, 20.176], [-12.634, -30.38, 20.216], [-10.659, -28.256, 20.221], [-8.618, -26.065, 20.232], [-6.574, -23.959, 20.146], [-8.717, -30.38, 20.175], [-6.609, -28.253, 20.279], [-10.626, -17.612, 22.271], [-8.608, -15.488, 22.271], [-10.626, -21.861, 22.271], [-8.608, -19.737, 22.271], [-6.59, -17.612, 22.271], [-12.643, -15.488, 22.271], [-10.626, -26.109, 22.271], [-8.608, -23.985, 22.271], [-6.59, -21.861, 22.271], [-12.643, -19.737, 22.271], [-10.626, -30.358, 22.271], [-8.608, -28.234, 22.271], [-6.59, -26.109, 22.271], [-12.643, -23.985, 22.271], [-6.59, -30.358, 22.271], [-12.643, -28.234, 22.271], [-12.643, -17.612, 24.322], [-10.626, -15.488, 24.322], [-12.643, -21.861, 24.322], [-10.626, -19.737, 24.322], [-8.608, -17.612, 24.322], [-6.59, -15.488, 24.322], [-12.643, -26.109, 24.322], [-10.626, -23.985, 24.322], [-8.608, -21.861, 24.322], [-6.59, -19.737, 24.322], [-12.643, -30.358, 24.322], [-10.626, -28.234, 24.322], [-8.608, -26.109, 24.322], [-6.59, -23.985, 24.322], [-8.608, -30.358, 24.322], [-6.59, -28.234, 24.322]]}, "structure_relaxed_by_DFT": {"cell_angstrom": [[-8.071, 0.0, 0.0], [0.0, -16.994, 0.0], [0.0, 0.0, 29.822]], "elements": ["O", "O", "O", "O", "O", "O", "La", "La", "La", "O", "O", "O", "Sc", "Sc", "Sc", "Sc", "Sc", "Sc", "O", "O", "O", "La", "La", "La", "O", "O", "O", "O", "O", "O", "O", "O", "O", "O", "O", "O", "La", "La", "La", "O", "O", "O", "Sc", "Sc", "Sc", "Sc", "Sc", "Sc", "O", "O", "O", "La", "La", "La", "O", "O", "O", "O", "O", "O", "O", "O", "O", "O", "O", "O", "La", "La", "La", "O", "O", "O", "Sc", "Sc", "Sc", "Sc", "Sc", "Sc", "O", "O", "O", "La", "La", "La", "O", "O", "O", "O", "O", "O", "O", "O", "O", "O", "O", "O", "La", "La", "La", "O", "O", "O", "Sc", "Sc", "Sc", "Sc", "Sc", "Sc", "O", "O", "O", "La", "La", "La", "O", "O", "O", "O", "O", "O", "Au", "Au", "Au", "Au", "Au", "Au", "Au", "Au", "Au", "Au", "Au", "Au", "Au", "Au", "Au", "Au", "Au", "Au", "Au", "Au", "Au", "Au", "Au", "Au", "Au", "Au", "Au", "Au", "Au", "Au", "Au", "Au", "Au", "Au", "Au", "Au", "Au", "Au", "Au", "Au", "Au", "Au", "Au", "Au", "Au", "Au", "Au", "Au", "Au", "Au", "Au", "Au", "Au", "Au", "Au", "Au", "Au", "Au", "Au", "Au", "Au", "Au", "Au", "Au"], "positions_angstrom": [[-4.155, -10.438, 5.501], [-4.155, -4.773, 5.501], [-4.155, -16.102, 5.501], [-7.952, -10.438, 5.5], [-7.952, -4.773, 5.5], [-7.952, -16.102, 5.5], [-2.018, -5.555, 6.211], [-2.018, -16.884, 6.211], [-2.018, -11.22, 6.211], [-6.054, -7.992, 6.114], [-6.054, -2.327, 6.114], [-6.054, -13.656, 6.114], [-7.97, -8.661, 6.434], [-7.97, -2.997, 6.434], [-7.97, -14.326, 6.434], [-4.138, -8.661, 6.433], [-4.138, -2.997, 6.433], [-4.138, -14.326, 6.433], [-2.018, -8.872, 6.499], [-2.018, -3.208, 6.499], [-2.018, -14.537, 6.499], [-6.055, -11.359, 6.536], [-6.055, -5.694, 6.536], [-6.055, -0.03, 6.536], [-3.653, -6.863, 7.526], [-3.653, -1.199, 7.526], [-3.653, -12.528, 7.526], [-0.382, -6.863, 7.526], [-0.382, -1.199, 7.526], [-0.382, -12.528, 7.526], [-4.447, -9.61, 8.154], [-4.447, -3.946, 8.154], [-4.447, -15.275, 8.154], [-7.659, -9.612, 8.153], [-7.659, -3.947, 8.153], [-7.659, -15.276, 8.153], [-2.019, -8.396, 8.971], [-2.019, -2.731, 8.971], [-2.019, -14.06, 8.971], [-6.054, -6.23, 9.076], [-6.054, -0.566, 9.076], [-6.054, -11.895, 9.076], [-8.049, -11.358, 9.234], [-8.049, -5.694, 9.234], [-8.049, -0.029, 9.234], [-4.059, -11.358, 9.233], [-4.059, -5.694, 9.233], [-4.059, -0.029, 9.233], [-2.018, -10.8, 9.326], [-2.018, -5.135, 9.326], [-2.018, -16.464, 9.326], [-6.054, -8.556, 9.602], [-6.054, -2.891, 9.602], [-6.054, -14.22, 9.602], [-3.618, -7.339, 10.446], [-3.618, -1.675, 10.446], [-3.618, -13.004, 10.446], [-0.418, -7.339, 10.446], [-0.418, -1.675, 10.446], [-0.418, -13.004, 10.446], [-4.43, -10.177, 10.983], [-4.437, -4.516, 10.981], [-4.428, -15.853, 10.986], [-7.667, -10.177, 10.981], [-7.683, -4.514, 10.979], [-7.665, -15.848, 10.98], [-2.015, -5.721, 11.835], [-2.027, -0.059, 11.856], [-2.007, -11.383, 11.853], [-6.048, -7.973, 12.05], [-6.06, -2.318, 12.054], [-6.044, -13.653, 12.048], [-0.012, -8.517, 12.177], [-0.028, -2.848, 12.172], [-0.007, -14.183, 12.165], [-4.013, -8.516, 12.173], [-4.026, -2.85, 12.173], [-4.007, -14.186, 12.174], [-2.011, -9.042, 12.334], [-2.028, -3.382, 12.339], [-2.007, -14.72, 12.328], [-6.041, -11.261, 12.427], [-6.064, -5.59, 12.416], [-6.054, -16.917, 12.436], [-3.624, -6.783, 13.291], [-3.655, -1.129, 13.305], [-3.63, -12.458, 13.279], [-0.403, -6.776, 13.283], [-0.398, -1.122, 13.29], [-0.368, -12.444, 13.257], [-4.392, -9.659, 13.915], [-4.422, -4.002, 13.911], [-4.417, -15.35, 13.902], [-7.66, -9.668, 13.897], [-7.704, -4.008, 13.894], [-7.685, -15.346, 13.91], [-2.025, -8.52, 14.82], [-2.059, -2.84, 14.822], [-1.954, -14.201, 14.814], [-6.06, -6.1, 14.803], [-6.071, -0.439, 14.842], [-6.009, -11.772, 14.822], [-0.038, -11.454, 14.995], [-0.075, -5.752, 15.004], [-0.08, -0.112, 15.02], [-3.918, -11.441, 15.002], [-3.975, -5.767, 14.993], [-3.988, -0.104, 15.038], [-1.981, -10.827, 15.102], [-2.032, -5.152, 15.21], [-2.027, -16.53, 15.149], [-6.048, -8.425, 15.212], [-6.087, -2.77, 15.208], [-6.02, -14.096, 15.221], [-3.9, -7.558, 15.952], [-3.899, -1.911, 15.976], [-3.734, -13.222, 15.968], [-0.19, -7.556, 15.917], [-0.194, -1.932, 15.932], [-0.097, -13.246, 15.901], [-10.616, -17.492, 18.073], [-8.565, -15.493, 17.997], [-10.642, -21.832, 17.986], [-8.597, -19.77, 18.008], [-6.574, -17.506, 18.069], [-12.707, -15.519, 17.967], [-10.649, -26.188, 18.13], [-8.618, -23.951, 18.028], [-6.592, -21.827, 17.875], [-12.656, -19.774, 18.059], [-10.7, -30.342, 18.001], [-8.614, -28.172, 18.086], [-6.61, -26.197, 18.162], [-12.689, -23.916, 18.029], [-6.615, -30.319, 18.19], [-12.714, -28.151, 18.057], [-12.631, -17.632, 20.066], [-10.648, -15.469, 20.033], [-12.651, -21.844, 20.031], [-10.59, -19.729, 20.032], [-8.611, -17.621, 20.05], [-6.604, -15.467, 20.11], [-12.644, -26.038, 20.102], [-10.609, -23.936, 20.031], [-8.592, -21.84, 19.994], [-6.585, -19.718, 20.04], [-12.644, -30.362, 20.07], [-10.663, -28.249, 20.076], [-8.635, -26.051, 20.1], [-6.584, -23.939, 20.032], [-8.726, -30.362, 20.019], [-6.617, -28.255, 20.146], [-10.633, -17.601, 22.086], [-8.615, -15.476, 22.086], [-10.633, -21.849, 22.086], [-8.615, -19.725, 22.086], [-6.597, -17.601, 22.086], [-12.651, -15.476, 22.086], [-10.633, -26.098, 22.086], [-8.615, -23.973, 22.086], [-6.597, -21.849, 22.086], [-12.651, -19.725, 22.086], [-10.633, -30.346, 22.086], [-8.615, -28.222, 22.086], [-6.597, -26.098, 22.086], [-12.651, -23.973, 22.086], [-6.597, -30.346, 22.086], [-12.651, -28.222, 22.086], [-12.651, -17.601, 24.136], [-10.633, -15.476, 24.136], [-12.651, -21.849, 24.136], [-10.633, -19.725, 24.136], [-8.615, -17.601, 24.136], [-6.597, -15.476, 24.136], [-12.651, -26.098, 24.136], [-10.633, -23.973, 24.136], [-8.615, -21.849, 24.136], [-6.597, -19.725, 24.136], [-12.651, -30.346, 24.136], [-10.633, -28.222, 24.136], [-8.615, -26.098, 24.136], [-6.597, -23.973, 24.136], [-8.615, -30.346, 24.136], [-6.597, -28.222, 24.136]]}, "run_times": ["search of a film's placings with PET-MAD (184 atoms): 84 s on 16 vCPUs (AMD EPYC).", "r²SCAN+rVV10 relaxation of a slab, 5 runs (64 to 184 atoms): 71 to 994 s each on 16 vCPUs (AMD EPYC).", "r²SCAN+rVV10 levels of a slab (184 atoms): 266 s on 16 vCPUs (AMD EPYC)."]}